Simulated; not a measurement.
{"formula": "AcMnAsO6", "space_group": "P312", "property": "Bader charges", "method": {"name": "r²SCAN+U (U = 1.7 eV on Mn), with Bader's analysis of the density", "program": "our DFT code", "known_error": "In our tests on over 100 crystals, our DFT code's and VASP's mean charges of an element differed by 0.01 e in the median, and by about 0.3 e at most, in perchlorates, where our DFT code's match a calculation with all the electrons."}, "notes": ["A Bader charge is not an oxidation state: in a salt it's usually smaller, and in an alloy it also counts how the atoms share the space.", "Our own script averages the atoms' charges, and gives any maximum of the density on a bond between two like atoms of a non-metal or metalloid to those atoms.", "The values leave out spin–orbit coupling.", "The remaining notes are on the crystal's structure and ground state.", "In our tests on oxides, the gap in r²SCAN with a U missed measured ones by 0.5 eV on average, and was about as often too wide as too narrow.", "r²SCAN+U can choose the wrong magnetic order, or give one to a crystal that really has none."], "values": {"mean_charges_e": {"Mn": 2.01, "Ac": 2.43, "As": 2.88, "O": -1.22}, "mean_basin_volumes_Å3": {"Mn": 6.7, "Ac": 22.2, "As": 5.9, "O": 13.4}}, "structure": {"cell": {"a": 4.971, "c": 5.39}, "sites": [["Mn", "1a", 0, 0, 0], ["Ac", "1d", "1/3", "2/3", 0.5], ["As", "1e", "2/3", "1/3", 0], ["O", "6l", 0.343, 0.0553, 0.8057]], "relaxed_in": "r²SCAN+U (U = 1.7 eV on Mn)", "starting_structure": "a calculated one from the Alexandria database"}, "ground_state": {"method": "r²SCAN+U", "program": "our DFT code", "energy_above_hull_meV_per_atom": 41, "magnetic_order": "antiferromagnetic"}, "run_times": {"this_property": ["Our DFT code, r²SCAN+U single point with Bader charges (18 atoms, 224 k-points, spin-polarised): 92 s on 16 vCPUs (Intel Xeon)."]}}